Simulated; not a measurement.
{"formula": "Sr2MnO3S", "space_group": "P4/nmm", "property": "electric field gradients and quadrupole couplings", "method": {"name": "r²SCAN", "program": "dft", "known_error": "In our tests on 74 crystals, none a known magnet or with a U, 83 quadrupole couplings lay typically 10% from the measured ones, but small ones can be far off, and in four salts with nearly degenerate d orbitals Fe's Mössbauer splittings were mostly 1.6 to 3 times too large."}, "notes": ["The gradients are for atoms at rest. Vzz is the tensor's principal value of largest size. A coupling is the size of eQVzz/h, for the isotope's tabulated quadrupole moment Q (Stone, IAEA, INDC(NDS)-0833, 2021). A site's number counts its element's sites in the structure's order.", "The remaining notes are on the crystal's structure and ground state.", "Without a U, r²SCAN can turn an insulating oxide or halide with moments into a metal.", "r²SCAN can give a metal moments that are too large, or that the real one lacks, and can choose the wrong order."], "caution": "The crystal's structure or ground state is in some doubt; see the notes after the results.", "values": {"sites": {"Sr1": {"Vzz_1e21_V_per_m2": -3.56, "asymmetry": 0.01, "isotope": "87Sr", "quadrupole_coupling_size_MHz": 26.3, "highest_NQR_line_MHz": 4.38}, "Sr2": {"Vzz_1e21_V_per_m2": 5.93, "asymmetry": 0.0, "isotope": "87Sr", "quadrupole_coupling_size_MHz": 43.7, "highest_NQR_line_MHz": 7.29}, "Mn": {"Vzz_1e21_V_per_m2": -2.62, "asymmetry": 0.25, "Vzz_axis": "along c (towards a neighbouring O)", "isotope": "55Mn", "quadrupole_coupling_size_MHz": 20.9, "highest_NQR_line_MHz": 6.19}, "O1": {"Vzz_1e21_V_per_m2": 6.76, "asymmetry": 0.11, "isotope": "17O", "quadrupole_coupling_size_MHz": 4.18, "highest_NQR_line_MHz": 1.25}, "O2": {"Vzz_1e21_V_per_m2": 12.5, "asymmetry": 0.05, "isotope": "17O", "quadrupole_coupling_size_MHz": 7.71, "highest_NQR_line_MHz": 2.31}, "S": {"Vzz_1e21_V_per_m2": 9.0, "asymmetry": 0.04, "isotope": "33S", "quadrupole_coupling_size_MHz": 15.1, "highest_NQR_line_MHz": 7.56}}}, "structure": {"origin_choice": 2, "cell": {"a": 3.928, "c": 13.573}, "sites": [["Sr", "2c", 0.25, 0.25, 0.0985], ["Sr", "2c", 0.25, 0.25, 0.3613], ["Mn", "2c", 0.25, 0.25, 0.7779], ["O", "2c", 0.25, 0.25, 0.9161], ["O", "4f", 0.75, 0.25, 0.2253], ["S", "2c", 0.25, 0.25, 0.5953]], "relaxed_in": "r²SCAN", "starting_structure": "a calculated one from the Alexandria database"}, "ground_state": {"method": "r²SCAN", "program": "dft", "energy_above_hull_meV_per_atom": 121, "magnetic_order": "antiferromagnetic"}, "notes_on_the_results": {"notes": ["By Löwdin's projections, Mn's d orbitals hold 5.09 electrons, and dxy + dx²−y² − (dxz + dyz)/2 − dz² is −0.11, with z along the axis of Vzz. These counts move charge from anions to cations, so they compare only between sites with like neighbours, and to about 0.03 electron. A positive imbalance makes Vzz more positive, but uneven p orbitals, which aren't counted, often outweigh it.", "At Sr1, Sr2, O1, O2 and S, a coarser mesh of k-points may change the gradient by up to a quarter, or by 0.04 × 10²¹ V/m² where it is small.", "The gradients are those of the magnetic state, whose order, uneven filling of the orbitals or slight distortion can give a site a gradient or an asymmetry that the structure's symmetry forbids. Where it makes a site's atoms differ, the largest is given. Vzz runs from +11.3 to +12.5 at O2. An NQR line leaves out the hyperfine field of that order, which would split it.", "The remaining notes are on the crystal's structure and ground state.", "In its magnetic order, a distortion strains the crystal by up to 0.8%, which is averaged out in the structure that is given."]}, "run_times": {"this_property": ["r²SCAN single point with electric field gradients, 2 runs (28 atoms, spin-polarised): 33 s (128 k-points) and 41 s (240 k-points) on 16 vCPUs (AMD EPYC).", "r²SCAN single point (28 atoms, 256 k-points, spin-polarised): 74 s on 16 vCPUs (AMD EPYC).", "Together these used 39 vCPU-minutes."]}}